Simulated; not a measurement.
{"formula": "Ca3Fe7Si6O24", "space_group": "P1", "property": "effective masses", "method": {"name": "r²SCAN+U without spin–orbit coupling or phonons, as the bare bands' conductivity masses, averaged over each edge's carriers at 300 K", "program": "The DFT code and BoltzTraP2 26.3.1"}, "notes": ["A carrier's mass is the harmonic mean over directions.", "The distance to the next band is the least at one k-point, among the states within 0.1 eV of the edge.", "A density-of-states mass is that of one band with both spins which would hold as many carriers.", "The moments are held in their order, which a real crystal may have lost at 300 K. Another order, even of nearly the same energy, can halve or double a heavy mass.", "Values are capped at 50 mₑ. A heavier mass is only rough, and the interpolation's noise can make it far too light.", "These masses can depend strongly on the U, and with the same U two codes differed by a quarter in one of our tests. Real carriers in such a crystal may hop as small polarons, which are left out.", "Coordinates of k are in the reciprocal axes of the conventional cell.", "The remaining notes are on the crystal's structure and ground state.", "In our tests on oxides, the gap in r²SCAN with a U missed measured ones by 0.5 eV on average, and was about as often too wide as too narrow.", "r²SCAN+U can choose the wrong magnetic order, or give one to a crystal that really has none.", "With a U, an order of the d orbitals can distort a crystal far more than it really does."], "caution": "Some of these results are doubtful; see the notes after them.", "structure": {"cell": {"a": 10.313, "b": 10.319, "c": 10.323, "alpha": 109.47, "beta": 109.45, "gamma": 109.44}, "sites": [["Ca", "1a", 0, 0, 0], ["Ca", "1a", 0.0002, 0.125, 0.3748], ["Ca", "1a", 0.1251, 0.1252, 0.7492], ["Ca", "1a", 0.2499, 0.4993, 0.7493], ["Ca", "1a", 0.2502, 0.8747, 0.8746], ["Ca", "1a", 0.6254, 0.8749, 0.9998], ["Fe", "1a", 0.1287, 0.6211, 0.2558], ["Fe", "1a", 0.3744, 0.7494, 0.1295], ["Fe", "1a", 0.376, 0.7501, 0.6201], ["Fe", "1a", 0.3801, 0.2543, 0.1287], ["Fe", "1a", 0.3815, 0.2492, 0.6242], ["Fe", "1a", 0.5009, 0.6222, 0.3727], ["Fe", "1a", 0.5015, 0.9974, 0.4965], ["Fe", "1a", 0.6239, 0.3752, 0.4982], ["Fe", "1a", 0.7515, 0.377, 0.8782], ["Fe", "1a", 0.752, 0.5072, 0.2544], ["Fe", "1a", 0.8689, 0.2505, 0.6248], ["Fe", "1a", 0.8705, 0.7457, 0.6208], ["Fe", "1a", 0.8744, 0.2555, 0.1247], ["Fe", "1a", 0.876, 0.7445, 0.1251], ["Si", "1a", 0.1233, 0.8707, 0.4956], ["Si", "1a", 0.124, 0.3776, 0.002], ["Si", "1a", 0.2529, 0.3785, 0.3745], ["Si", "1a", 0.2545, 0.0018, 0.2535], ["Si", "1a", 0.5023, 0.1266, 0.8726], ["Si", "1a", 0.5039, 0.4993, 0.0018], ["Si", "1a", 0.6243, 0.1268, 0.2533], ["Si", "1a", 0.626, 0.621, 0.748], ["Si", "1a", 0.7461, 0.8725, 0.3748], ["Si", "1a", 0.7478, 0.0018, 0.748], ["Si", "1a", 0.9962, 0.6212, 0.873], ["Si", "1a", 0.998, 0.5003, 0.4958], ["O", "1a", 0.0715, 0.2421, 0.2307], ["O", "1a", 0.0721, 0.9534, 0.2155], ["O", "1a", 0.0788, 0.341, 0.8207], ["O", "1a", 0.079, 0.8646, 0.633], ["O", "1a", 0.171, 0.0527, 0.533], ["O", "1a", 0.171, 0.2423, 0.01], ["O", "1a", 0.1785, 0.6595, 0.9207], ["O", "1a", 0.1793, 0.6438, 0.6332], ["O", "1a", 0.2607, 0.046, 0.1161], ["O", "1a", 0.2623, 0.3408, 0.5187], ["O", "1a", 0.2648, 0.8305, 0.4966], ["O", "1a", 0.2683, 0.5576, 0.1439], ["O", "1a", 0.2886, 0.5588, 0.4141], ["O", "1a", 0.2934, 0.8597, 0.2524], ["O", "1a", 0.3675, 0.1357, 0.9202], ["O", "1a", 0.3676, 0.3549, 0.8206], ["O", "1a", 0.3935, 0.3775, 0.3334], ["O", "1a", 0.3959, 0.1495, 0.4316], ["O", "1a", 0.465, 0.6428, 0.0107], ["O", "1a", 0.465, 0.9452, 0.8281], ["O", "1a", 0.4807, 0.9454, 0.1159], ["O", "1a", 0.482, 0.6594, 0.7384], ["O", "1a", 0.4968, 0.1581, 0.7257], ["O", "1a", 0.5024, 0.4599, 0.1434], ["O", "1a", 0.5656, 0.8358, 0.3351], ["O", "1a", 0.5677, 0.8581, 0.6061], ["O", "1a", 0.5843, 0.2679, 0.2527], ["O", "1a", 0.5881, 0.442, 0.7154], ["O", "1a", 0.6619, 0.1584, 0.4321], ["O", "1a", 0.6654, 0.6221, 0.6065], ["O", "1a", 0.6823, 0.2682, 0.0164], ["O", "1a", 0.6841, 0.539, 0.0377], ["O", "1a", 0.7478, 0.7316, 0.4154], ["O", "1a", 0.7528, 0.148, 0.715], ["O", "1a", 0.7687, 0.137, 0.2153], ["O", "1a", 0.7699, 0.7583, 0.9292], ["O", "1a", 0.7843, 0.8637, 0.231], ["O", "1a", 0.7847, 0.046, 0.9292], ["O", "1a", 0.8547, 0.443, 0.7257], ["O", "1a", 0.8573, 0.5414, 0.4964], ["O", "1a", 0.8825, 0.0537, 0.5191], ["O", "1a", 0.8827, 0.9544, 0.7391], ["O", "1a", 0.9594, 0.6233, 0.0164], ["O", "1a", 0.9657, 0.4628, 0.3168], ["O", "1a", 0.9759, 0.7291, 0.3172], ["O", "1a", 0.9797, 0.3741, 0.0381], ["O", "1a", 0.9878, 0.3557, 0.5331], ["O", "1a", 0.9894, 0.7584, 0.8286]], "relaxed_in": "r²SCAN+U (U = 2.5 eV on Fe)", "starting_structure": "a calculated one from the Materials Project"}, "values": {"electron_mass_mₑ": 21, "electron_masses_by_direction_mₑ": {"at 12° from the normal to the ab plane": 14, "at 12° from [110]": 18, "along [1−10]": "over 50"}, "electron_density_of_states_mass_mₑ": 7.1, "effective_density_of_conduction_states_at_300_K_per_cm3": 4.8e+20, "conduction_bottom_at": "Γ", "distance_to_the_next_conduction_band_of_its_spin_eV": 0.01, "distance_to_the_conduction_bottom_of_the_other_spin_eV": 0.03, "hole_mass_mₑ": 35, "hole_masses_by_direction_mₑ": {"along [111]": 12, "at 20° from c": "over 50", "at 4° from [1−10]": "over 50"}, "hole_density_of_states_mass_mₑ": 10, "effective_density_of_valence_states_at_300_K_per_cm3": 8e+20, "valence_top_at": "zone-boundary point k = (0, 0.5, 0)", "distance_to_the_next_valence_band_of_its_spin_eV": 0.0, "distance_to_the_valence_top_of_the_other_spin_eV": 0.09}, "ground_state": {"method": "r²SCAN+U", "program": "dft", "energy_above_hull_meV_per_atom": 25, "magnetic_order": "ferrimagnetic"}, "notes_on_the_results": {"notes": ["Electrons, whose edge lies at Γ: 13.5 mₑ at 12° from the normal to the ab plane, 18.1 at 12° from [110] and 63 along [1−10], with a harmonic mean of 20.7. Their density-of-states mass, that of one band with both spins which would hold as many carriers as all their valleys do, is 7.13 mₑ. At the edge's own wavevector, the next band of its spin lies 0.07 eV higher. Among the states within 0.1 eV of the edge, that vertical distance falls to about 0.01 eV. The other spin's edge lies about 0.03 eV higher.", "Holes, whose edge lies at the zone-boundary point k = (0, 0.5, 0): 11.9 mₑ along [111], 3400 at 20° from c and 6000 at 4° from [1−10], with a harmonic mean of 35.4. Their density-of-states mass, that of one band with both spins which would hold as many carriers as all their valleys do, is 10.0 mₑ. At the edge's own wavevector, the next band of its spin lies 0.16 eV lower. Among the states within 0.1 eV of the edge, that vertical distance falls to zero. The other spin's edge lies about 0.09 eV lower.", "The remaining notes are on the crystal's structure and ground state.", "The crystal's structure is within 0.1 Å of space group C2.", "The crystal's relaxation began in space group I4_132 with 80 atoms in the primitive cell, and didn't keep that symmetry."], "on_the_method": {"known_error": "We have no test on magnets or on bands as narrow as its electrons' and holes', whose masses depend strongly on the functional and the U, and whose real carriers often hop as small polarons."}}, "run_times": {"this_property": ["r²SCAN+U single point with band energies, 9 runs (80 atoms, 4×4×4 k-mesh, spin-polarised): from 11 min (bands at 36 k-points) to 27 min (bands at 108 k-points) on 16 vCPUs (Intel Xeon), summing to 2.8 h.", "BoltzTraP2, band interpolation and Boltzmann transport (80 atoms, 30 bands, 236 irreducible k-points): 5 s on 4 vCPUs (Intel Xeon).", "Together these used 44 vCPU-hours."]}}